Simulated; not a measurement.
{"formula": "Ni4Cu2Zn3", "space_group": "C2/m", "property": "electric field gradients and quadrupole couplings", "method": {"name": "r²SCAN", "program": "our DFT code", "known_error": "In our tests on 74 crystals, 83 quadrupole couplings of various elements lay typically 10% from the measured ones, and within 25% four times in five, though small ones can be far off."}, "notes": ["The gradients are for atoms at rest. Vzz is the tensor's principal value of largest size. A coupling is the size of eQVzz/h, for the isotope's tabulated quadrupole moment Q (Stone, IAEA, INDC(NDS)-0833, 2021). A site's number counts its element's sites in the structure's order."], "caution": "Some of these results are doubtful; see the notes after them.", "values": {"sites": {"Ni1": {"Vzz_1e21_V_per_m2": -0.67, "asymmetry": 0.02, "isotope": "61Ni", "quadrupole_coupling_size_MHz": 2.63, "highest_NQR_line_MHz": 1.31}, "Ni2": {"Vzz_1e21_V_per_m2": 2.06, "asymmetry": 0.65, "isotope": "61Ni", "quadrupole_coupling_size_MHz": 8.06, "highest_NQR_line_MHz": 4.3}, "Cu": {"Vzz_1e21_V_per_m2": -2.37, "asymmetry": 0.71, "Vzz_axis": "at 58° to its shortest bond (to Ni)", "isotope": "63Cu", "quadrupole_coupling_size_MHz": 12.6, "highest_NQR_line_MHz": 6.8}, "Zn1": {"Vzz_1e21_V_per_m2": -1.49, "asymmetry": 0.03, "isotope": "67Zn", "quadrupole_coupling_size_MHz": 4.4, "highest_NQR_line_MHz": 1.32}, "Zn2": {"Vzz_1e21_V_per_m2": 0.64, "asymmetry": 0.04, "isotope": "67Zn", "quadrupole_coupling_size_MHz": 1.88, "highest_NQR_line_MHz": 0.563}}}, "structure": {"cell": {"a": 7.906, "b": 3.632, "c": 7.525, "beta": 107.71}, "sites": [["Ni", "4i", 0.0009, 0, 0.3328], ["Ni", "4i", 0.3341, 0, 0.1098], ["Cu", "4i", 0.3317, 0, 0.7791], ["Zn", "2a", 0, 0, 0], ["Zn", "4i", 0.3349, 0, 0.4379]], "relaxed_in": "r²SCAN", "starting_structure": "a calculated one from the Alexandria database"}, "ground_state": {"method": "r²SCAN", "program": "our DFT code", "energy_above_hull_meV_per_atom": 64, "magnetic_order": "none"}, "notes_on_the_results": {"notes": ["By Löwdin's projections, Cu's d orbitals hold 9.78 electrons, and dxy + dx²−y² − (dxz + dyz)/2 − dz² is 0.00, with z along the axis of Vzz. These counts move charge from anions to cations, so they compare only between sites with like neighbours, and to about 0.03 electron. A positive imbalance makes Vzz more positive, but uneven p orbitals, which aren't counted, often outweigh it.", "The gradient at Ni1 and Ni2 is less sure than the known error says. In our repeats of gradients over 0.3 × 10²¹ V/m² that passed our other checks, our DFT code's and VASP's sizes differed by over a quarter at 17 of 48 sites of Ni and 12 of 44 of Ir, against 4% of all others.", "At Ni1, Ni2, Zn1 and Zn2, a coarser mesh of k-points may change the gradient by up to a quarter, or by 0.04 × 10²¹ V/m² where it is small."]}, "run_times": {"this_property": ["Our DFT code, r²SCAN single point with electric field gradients, 2 runs (9 atoms): 42 s (1,944 k-points) and 73 s (4,752 k-points) on 16 vCPUs (AMD EPYC).", "Our DFT code, r²SCAN single point (9 atoms, 960 k-points): 24 s on 16 vCPUs (AMD EPYC).", "Together these used 37 vCPU-minutes."]}}